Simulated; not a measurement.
{"material": "R-3m Sb(01-15) on Pbcn W₂C(010)", "family": "joints between two conductors", "design": {"substrate": "W2C", "film": "Sb", "fit": 1}, "method": "One abrupt interface between two stoichiometric slabs in vacuum, at 0 K, with the film strained to the substrate. Indices are on the axes of each space group's standard setting. Each crystal was relaxed beforehand in r²SCAN+rVV10 in VASP. The learned potential PET-MAD ranked its faces and endings, and with D3 chose the arrangement, and but for magnetic metals and some other magnets set the film's thinning and inner displacements and each slab's far face, which DFT holds as they are. r²SCAN+rVV10 in our DFT code (PAW, 480 eV, dipole correction) relaxed up to 6 Å on each side of the interface, and the same atoms of each slab alone, for up to three pairs of endings. The values are those of the pair with the highest work of separation less the cost of its two cuts, which is the potential's less what the bare slabs gain in DFT.", "check_against_measurements": {"summary": "The works were compared with published values for 30 pairs. The 6 pairs of solid elements, whose values rest on estimated surface energies, were 0.27 J/m² off (root mean square), but the 24 of a metal on a carbide, nitride or boride, mostly measured as liquid drops and then raised by 28% (the median by which the solid metals' calculated surface energies exceed their liquids' measured surface tensions), were 1.3 J/m² too high on average, and their differences hardly beat predicting none (1.15 against 1.26 J/m²). The work functions of 41 faces, nearly all of elements, were 0.31 eV off, and 0.11 eV too low on average. Works between other compounds, and the distance, are unchecked. About a fifth of the library was added after this comparison: most of its magnets, ordered alloys and semimetals, every crystal of over 24 atoms, and those with Pr, Nd or a noble gas.", "properties": {"work of separation": {"bar": "missed, with an error in a change of 1.18 J/m², against a bar of 0.45 and 1.44 for predicting no change", "least_change_taken_as_resolved": "1.45 J/m²"}, "contact potential": {"bar": "missed, with an error in a change of 0.41 eV, against a bar of 0.30 and 0.82 for predicting no change", "least_change_taken_as_resolved": "0.45 eV"}}}, "warnings": ["Nothing tests how far the two crystals would react in time, or whether this interface could be grown. Other faces, endings or oxygen contents can give very different values."], "caution": "Some of these results are doubtful; see the notes after them.", "substrate": {"formula": "W2C", "space_group": "Pbcn", "lattice_lengths_A": [4.705, 6.063, 5.194], "face": "(010)", "cells_in_the_ending": 1, "outer_planes_before_relaxing": "W₂C, W₂C at 1.6 Å", "on_the_relaxed_bare_face": "each element's outermost atom lies at a depth of 0.0 Å for C and 0.3 Å for W", "bare_work_function_eV": 4.75}, "film": {"formula": "Sb", "space_group": "R-3m", "lattice_lengths_A": [4.33, 4.33, 11.337], "face": "(01-15)", "cells_in_the_ending": 1, "outer_planes_before_relaxing": "Sb, Sb at 0.7 Å, Sb at 1.9 Å, Sb at 2.6 Å", "note": "The lattice lengths are the unstrained crystal's, and the bare levels the strained film's.", "bare_work_function_eV": 4.17}, "fit": "5 cells of Sb(01-15) on 6 of W₂C(010), with [31-4-1] along [100], in 146.6 Å² and 204 atoms; the film is strained by −2.9% and −4.5% in the plane and +1.8% along its normal", "values": {"work_of_separation_J_per_m2": 2.44, "shortest_distance_across_A": 2.27, "contact_potential_eV": -0.58}, "standard_errors": {}, "definitions": {"work_of_separation_J_per_m2": "The energy to part the interface into two relaxed slabs, with the film still strained.", "shortest_distance_across_A": "The shortest distance between an atom of the substrate and one of the film.", "contact_potential_eV": "The film's work function less the substrate's, on the bare faces that join."}, "search": ["the learned potential PET-MAD, with D3's dispersion, relaxed 32 placings of 2 pairs of endings, and has a work of separation of 2.38 J/m² for this one", "W₂C ends, before relaxing and in one cell of its face, in W₂C, W₂C at 1.6 Å", "Sb ends, before relaxing and in one cell of its face, in Sb, Sb at 0.7 Å, Sb at 1.9 Å, Sb at 2.6 Å"], "other_endings": ["in the same DFT with W₂C ending in W₂C, W₂C at 1.5 Å, which ranks 0.27 J/m² behind: contact potential −0.26 eV and work of separation 2.17 J/m², with a bare work function of 4.44 eV for W₂C and Sb–C nearest across (its joined cell's furthest atom, of Sb, moved 2.23 Å; less sure, for a rearranged joined cell and a slab that may have changed form)"], "bonding": "shortest distance across 2.27 Å (Sb–C, the film's atom first); contacts within 1.17 times their covalent radii and 0.7 Å of both atoms' shortest: Sb–C 3.4 per nm² at 2.27–2.48 Å, Sb–W 19.1 per nm² at 2.72–3.26 Å", "structure": {"cell_A": [[-9.41, 0.0, 0.0], [-4.705, -15.582, 0.0], [0.0, 0.0, 36.0]], "symbols": "C W W W W C C W W W W C C W W W W C C W W W W C C W W W W C C W W W W C C W W W W C C W W W W C C W W W W C C W W W W C C W W W W C C W W W W C C W W W W C C W W W W C C W W W W C C W W W W C C W W W W C C W W W W C C W W W W C C W W W W C C W W W W C C W W W W C C W W W W C C W W W W C Sb Sb Sb Sb Sb Sb Sb Sb Sb Sb Sb Sb Sb Sb Sb Sb Sb Sb Sb Sb Sb Sb Sb Sb Sb Sb Sb Sb Sb Sb Sb Sb Sb Sb Sb Sb Sb Sb Sb Sb Sb Sb Sb Sb Sb Sb Sb Sb Sb Sb Sb Sb Sb Sb Sb Sb Sb Sb Sb Sb", "substrate_atoms": 144, "positions_from_the_learned_potential_A": [[-7.06, -6.49, 6.53], [-8.04, -8.2, 6.82], [-6.07, -9.99, 6.82], [-8.22, -5.61, 8.17], [-5.9, -7.38, 8.17], [-9.41, -9.09, 8.16], [-9.41, -6.5, 9.67], [-5.91, -9.96, 9.69], [-8.21, -8.22, 9.69], [-5.84, -7.37, 11.2], [-8.27, -5.62, 11.2], [-7.06, -9.09, 11.23], [-7.05, -6.49, 12.69], [-8.26, -8.21, 12.7], [-5.85, -9.97, 12.71], [-8.18, -5.61, 14.24], [-5.92, -7.37, 14.24], [-9.4, -9.08, 14.21], [-9.34, -6.46, 15.78], [-5.92, -9.98, 15.71], [-8.2, -8.22, 15.7], [-5.94, -7.42, 17.21], [-8.04, -5.59, 17.27], [-7.07, -9.14, 17.28], [-7.06, -1.3, 6.53], [-8.04, -3.0, 6.82], [-6.07, -4.8, 6.82], [-8.22, -0.42, 8.17], [-5.9, -2.18, 8.17], [-9.41, -3.9, 8.16], [-9.41, -1.3, 9.67], [-5.91, -4.77, 9.69], [-8.21, -3.03, 9.69], [-5.84, -2.17, 11.2], [-8.27, -0.42, 11.2], [-7.06, -3.9, 11.23], [-7.06, -1.29, 12.69], [-8.27, -3.02, 12.71], [-5.85, -4.77, 12.7], [-8.2, -0.44, 14.24], [-5.92, -2.17, 14.23], [-9.39, -3.89, 14.24], [-9.44, -1.32, 15.76], [-5.92, -4.77, 15.72], [-8.21, -3.02, 15.75], [-6.04, -2.15, 17.17], [-8.16, -0.39, 17.15], [-7.03, -3.87, 17.34], [-2.36, -6.49, 6.53], [-3.34, -8.2, 6.82], [-10.77, -9.99, 6.82], [-3.51, -5.61, 8.17], [-10.6, -7.38, 8.17], [-4.71, -9.09, 8.16], [-4.7, -6.5, 9.67], [-10.61, -9.96, 9.69], [-3.5, -8.22, 9.69], [-10.55, -7.37, 11.2], [-3.57, -5.62, 11.2], [-11.76, -9.09, 11.23], [-2.35, -6.49, 12.69], [-3.56, -8.21, 12.7], [-10.55, -9.96, 12.71], [-3.5, -5.62, 14.23], [-10.61, -7.34, 14.24], [-4.71, -9.09, 14.22], [-4.71, -6.49, 15.76], [-10.6, -9.94, 15.68], [-3.48, -8.18, 15.66], [-10.62, -7.34, 17.18], [-3.43, -5.61, 17.19], [-11.82, -8.98, 17.25], [-2.36, -1.3, 6.53], [-3.34, -3.0, 6.82], [-10.77, -4.8, 6.82], [-3.51, -0.42, 8.17], [-1.19, -2.18, 8.17], [-4.71, -3.9, 8.16], [-4.7, -1.3, 9.67], [-10.61, -4.77, 9.69], [-3.5, -3.03, 9.69], [-1.14, -2.17, 11.2], [-3.57, -0.42, 11.2], [-2.35, -3.9, 11.23], [-2.36, -1.3, 12.69], [-3.56, -3.02, 12.71], [-10.55, -4.77, 12.71], [-3.5, -0.43, 14.24], [-1.22, -2.18, 14.24], [-4.72, -3.9, 14.22], [-4.73, -1.3, 15.74], [-10.59, -4.78, 15.71], [-3.51, -3.04, 15.68], [-1.29, -2.2, 17.22], [-3.4, -0.49, 17.14], [-2.33, -3.93, 17.26], [-7.06, -11.69, 6.53], [-8.04, -13.39, 6.82], [-6.07, -15.19, 6.82], [-8.22, -10.81, 8.17], [-5.9, -12.57, 8.17], [-9.41, -14.29, 8.16], [-9.41, -11.69, 9.67], [-5.91, -15.16, 9.69], [-8.21, -13.42, 9.69], [-5.84, -12.56, 11.2], [-8.27, -10.81, 11.2], [-7.06, -14.28, 11.23], [-7.06, -11.69, 12.69], [-8.27, -13.41, 12.72], [-5.85, -15.17, 12.71], [-8.19, -10.82, 14.25], [-5.92, -12.56, 14.23], [-9.4, -14.28, 14.24], [-9.41, -11.7, 15.75], [-5.9, -15.16, 15.71], [-8.2, -13.43, 15.76], [-5.94, -12.62, 17.19], [-8.15, -10.86, 17.2], [-7.09, -14.3, 17.36], [-11.77, -11.69, 6.53], [-12.74, -13.39, 6.82], [-10.77, -15.19, 6.82], [-3.51, -10.81, 8.17], [-10.6, -12.57, 8.17], [-4.71, -14.29, 8.16], [-4.7, -11.69, 9.67], [-10.61, -15.16, 9.69], [-12.91, -13.42, 9.69], [-10.55, -12.56, 11.2], [-3.57, -10.81, 11.2], [-11.76, -14.28, 11.23], [-11.76, -11.69, 12.69], [-12.97, -13.41, 12.7], [-10.56, -15.16, 12.72], [-3.49, -10.81, 14.23], [-10.62, -12.56, 14.23], [-4.71, -14.29, 14.21], [-4.71, -11.69, 15.74], [-10.61, -15.12, 15.74], [-12.93, -13.42, 15.68], [-10.73, -12.52, 17.18], [-3.44, -10.74, 17.15], [-11.78, -14.26, 17.34], [-9.32, -1.04, 29.47], [-4.55, -13.84, 28.79], [-5.75, -1.44, 27.56], [-8.49, -1.79, 26.85], [-13.44, -14.32, 25.8], [-6.76, -14.69, 24.95], [-7.85, -2.38, 23.58], [-12.63, -15.17, 22.88], [-3.3, -0.29, 21.79], [-7.85, -4.96, 20.07], [-7.26, -1.15, 19.66], [-5.79, -15.45, 18.83], [-11.2, -13.51, 29.47], [-11.14, -10.73, 28.79], [-7.63, -13.9, 27.56], [-10.37, -14.26, 26.85], [-10.62, -11.2, 25.8], [-3.93, -11.58, 24.95], [-9.87, -14.75, 23.65], [-9.81, -11.97, 22.98], [-12.69, -12.03, 21.8], [-9.46, -15.44, 19.41], [-9.54, -12.65, 19.68], [-13.01, -12.9, 18.88], [-8.38, -10.39, 29.47], [-8.32, -7.61, 28.79], [-4.81, -10.78, 27.56], [-7.55, -11.14, 26.85], [-7.8, -8.09, 25.8], [-10.52, -8.46, 24.95], [-6.99, -11.66, 23.73], [-6.97, -8.86, 22.93], [-2.82, -9.23, 21.33], [-6.07, -13.43, 21.66], [-6.79, -11.5, 19.58], [-10.52, -9.99, 18.74], [-5.56, -7.27, 29.47], [-5.5, -4.5, 28.79], [-11.39, -7.67, 27.56], [-4.72, -8.02, 26.85], [-4.98, -4.97, 25.8], [-7.7, -5.35, 24.95], [-4.25, -8.41, 23.67], [-4.13, -5.63, 23.0], [-9.27, -6.99, 21.69], [-4.78, -9.36, 19.18], [-4.89, -6.25, 19.5], [-8.25, -7.91, 18.85], [-2.74, -4.16, 29.47], [-2.67, -1.38, 28.79], [-8.57, -4.55, 27.56], [-1.9, -4.91, 26.85], [-2.15, -1.85, 25.8], [-4.87, -2.23, 24.95], [-10.74, -5.37, 23.64], [-1.18, -2.66, 22.69], [-6.05, -3.13, 21.41], [-1.9, -6.15, 19.55], [-10.18, -3.37, 19.77], [-3.86, -3.01, 18.75]], "relaxed_positions_A": [[-7.06, -6.49, 6.53], [-8.04, -8.2, 6.82], [-6.07, -9.99, 6.82], [-8.22, -5.61, 8.17], [-5.9, -7.38, 8.17], [-9.41, -9.09, 8.16], [-9.41, -6.5, 9.67], [-5.91, -9.96, 9.69], [-8.21, -8.22, 9.69], [-5.84, -7.37, 11.2], [-8.27, -5.62, 11.2], [-7.06, -9.09, 11.23], [-7.05, -6.49, 12.69], [-8.25, -8.2, 12.71], [-5.86, -9.98, 12.71], [-8.18, -5.61, 14.26], [-5.92, -7.38, 14.28], [-9.41, -9.09, 14.2], [-9.36, -6.47, 15.79], [-5.91, -9.98, 15.74], [-8.21, -8.23, 15.69], [-5.94, -7.46, 17.26], [-8.06, -5.59, 17.23], [-7.13, -9.13, 17.28], [-7.06, -1.3, 6.53], [-8.04, -3.0, 6.82], [-6.07, -4.8, 6.82], [-8.22, -0.42, 8.17], [-5.9, -2.18, 8.17], [-9.41, -3.9, 8.16], [-9.41, -1.3, 9.67], [-5.91, -4.77, 9.69], [-8.21, -3.03, 9.69], [-5.84, -2.17, 11.2], [-8.27, -0.42, 11.2], [-7.06, -3.9, 11.23], [-7.06, -1.3, 12.69], [-8.25, -3.01, 12.71], [-5.85, -4.78, 12.7], [-8.2, -0.43, 14.26], [-5.92, -2.17, 14.26], [-9.39, -3.89, 14.23], [-9.46, -1.33, 15.77], [-5.91, -4.78, 15.71], [-8.23, -3.02, 15.76], [-6.01, -2.17, 17.2], [-8.17, -0.41, 17.14], [-7.02, -3.87, 17.35], [-2.36, -6.49, 6.53], [-3.34, -8.2, 6.82], [-10.77, -9.99, 6.82], [-3.51, -5.61, 8.17], [-10.6, -7.38, 8.17], [-4.71, -9.09, 8.16], [-4.7, -6.5, 9.67], [-10.61, -9.96, 9.69], [-3.5, -8.22, 9.69], [-10.55, -7.37, 11.2], [-3.57, -5.62, 11.2], [-11.76, -9.09, 11.23], [-2.35, -6.49, 12.69], [-3.56, -8.21, 12.71], [-10.56, -9.98, 12.7], [-3.5, -5.63, 14.27], [-10.61, -7.35, 14.25], [-4.72, -9.1, 14.24], [-4.73, -6.5, 15.81], [-10.59, -9.96, 15.69], [-3.5, -8.18, 15.67], [-10.6, -7.37, 17.23], [-3.44, -5.57, 17.21], [-11.78, -9.0, 17.25], [-2.36, -1.3, 6.53], [-3.34, -3.0, 6.82], [-10.77, -4.8, 6.82], [-3.51, -0.42, 8.17], [-1.19, -2.18, 8.17], [-4.71, -3.9, 8.16], [-4.7, -1.3, 9.67], [-10.61, -4.77, 9.69], [-3.5, -3.03, 9.69], [-1.14, -2.17, 11.2], [-3.57, -0.42, 11.2], [-2.35, -3.9, 11.23], [-2.36, -1.3, 12.69], [-3.56, -3.01, 12.7], [-10.56, -4.78, 12.72], [-3.49, -0.42, 14.26], [-1.22, -2.19, 14.24], [-4.72, -3.91, 14.21], [-4.72, -1.31, 15.77], [-10.57, -4.79, 15.7], [-3.52, -3.05, 15.69], [-1.31, -2.19, 17.24], [-3.38, -0.49, 17.18], [-2.31, -3.93, 17.27], [-7.06, -11.69, 6.53], [-8.04, -13.39, 6.82], [-6.07, -15.19, 6.82], [-8.22, -10.81, 8.17], [-5.9, -12.57, 8.17], [-9.41, -14.29, 8.16], [-9.41, -11.69, 9.67], [-5.91, -15.16, 9.69], [-8.21, -13.42, 9.69], [-5.84, -12.56, 11.2], [-8.27, -10.81, 11.2], [-7.06, -14.28, 11.23], [-7.06, -11.69, 12.69], [-8.26, -13.41, 12.71], [-5.86, -15.17, 12.7], [-8.19, -10.82, 14.27], [-5.93, -12.57, 14.27], [-9.4, -14.28, 14.24], [-9.42, -11.71, 15.78], [-5.9, -15.16, 15.7], [-8.21, -13.43, 15.76], [-5.91, -12.63, 17.24], [-8.18, -10.86, 17.24], [-7.05, -14.3, 17.35], [-11.77, -11.69, 6.53], [-12.74, -13.39, 6.82], [-10.77, -15.19, 6.82], [-3.51, -10.81, 8.17], [-10.6, -12.57, 8.17], [-4.71, -14.29, 8.16], [-4.7, -11.69, 9.67], [-10.61, -15.16, 9.69], [-12.91, -13.42, 9.69], [-10.55, -12.56, 11.2], [-3.57, -10.81, 11.2], [-11.76, -14.28, 11.23], [-11.76, -11.69, 12.69], [-12.96, -13.4, 12.71], [-10.57, -15.16, 12.72], [-3.49, -10.81, 14.26], [-10.61, -12.57, 14.24], [-4.71, -14.29, 14.2], [-4.71, -11.69, 15.78], [-10.59, -15.13, 15.76], [-12.93, -13.42, 15.68], [-10.74, -12.51, 17.22], [-3.4, -10.76, 17.19], [-11.8, -14.27, 17.32], [-9.31, -0.83, 29.58], [-4.54, -13.63, 28.91], [-5.73, -1.22, 27.67], [-8.47, -1.58, 26.96], [-13.43, -14.11, 25.91], [-6.74, -14.48, 25.07], [-7.79, -2.17, 23.7], [-12.62, -14.98, 23.05], [-3.74, -0.64, 21.88], [-7.76, -4.77, 20.05], [-7.3, -1.09, 19.71], [-5.75, -15.48, 18.91], [-11.19, -13.3, 29.58], [-11.13, -10.52, 28.91], [-7.61, -13.69, 27.67], [-10.35, -14.05, 26.96], [-10.61, -10.99, 25.91], [-3.92, -11.37, 25.07], [-9.9, -14.52, 23.76], [-9.77, -11.74, 23.07], [-12.75, -11.9, 21.92], [-9.49, -15.37, 19.4], [-9.43, -12.6, 19.7], [-13.01, -12.92, 18.96], [-8.37, -10.18, 29.58], [-8.3, -7.4, 28.91], [-4.79, -10.57, 27.67], [-7.53, -10.93, 26.96], [-7.78, -7.87, 25.91], [-10.5, -8.25, 25.07], [-7.01, -11.35, 23.85], [-6.96, -8.59, 23.04], [-2.92, -9.08, 21.37], [-6.05, -13.0, 21.75], [-6.71, -11.29, 19.58], [-10.46, -9.94, 18.84], [-5.54, -7.06, 29.58], [-5.48, -4.28, 28.91], [-11.38, -7.46, 27.67], [-4.71, -7.81, 26.96], [-4.96, -4.76, 25.91], [-7.68, -5.13, 25.07], [-4.26, -8.19, 23.8], [-4.12, -5.42, 23.09], [-9.2, -6.68, 21.79], [-4.72, -9.3, 19.14], [-4.92, -6.11, 19.51], [-8.26, -7.73, 18.98], [-2.72, -3.95, 29.58], [-2.66, -1.17, 28.91], [-8.55, -4.34, 27.67], [-1.89, -4.7, 26.96], [-2.14, -1.64, 25.91], [-4.86, -2.02, 25.07], [-10.76, -5.12, 23.73], [-1.09, -2.46, 22.74], [-5.73, -2.8, 21.58], [-1.9, -6.15, 19.62], [-10.21, -3.35, 19.77], [-3.99, -3.03, 18.87]], "largest_force_eV_per_A": 0.04}, "notes_on_the_results": {"warnings": ["Sb has few states at its Fermi level, which its faces, strain or doping can therefore move, and it's calculated without spin–orbit coupling.", "The joined cell has rearranged, moving an atom of Sb in Sb by 2.6 Å, and another search could end elsewhere.", "In the joined cell, through much of the slab of Sb, some distances between neighbours have changed by about 0.8 Å beyond any strain, so it may no longer have the structure that is named."]}, "run_times": ["structure search with the learned potential PET-MAD and D3 (204 atoms): 623 s on 16 vCPUs (AMD EPYC).", "r²SCAN+rVV10 relaxation of a slab in our DFT code, 5 runs (60 to 204 atoms): 88 to 1,782 s each on 16 vCPUs (AMD EPYC).", "r²SCAN+rVV10 single point of a slab in our DFT code, 2 runs (204 atoms): 341 to 398 s each on 60 vCPUs (Intel Xeon).", "r²SCAN+rVV10 single point of a slab in our DFT code, 3 runs (60 to 144 atoms): 82 to 288 s each on 16 vCPUs (AMD EPYC)."]}